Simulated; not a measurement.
{"formula": "Ba4CaTa3O12", "space_group": "Im-3m", "property": "electric field gradients and quadrupole couplings", "method": {"name": "r²SCAN", "program": "dft", "known_error": "In our tests on 74 crystals, 83 quadrupole couplings of various elements lay typically 10% from the measured ones, and within 25% four times in five, though small ones can be far off."}, "notes": ["The gradients are for atoms at rest. Vzz is the tensor's principal value of largest size. A coupling is the size of eQVzz/h, for the isotope's tabulated quadrupole moment Q (Stone, IAEA, INDC(NDS)-0833, 2021). A site's number counts its element's sites in the structure's order.", "Spin–orbit coupling is left out, which can move the gradients at and beside Ta. In our tests it moved some heavy elements' by next to nothing, and Bi's in Bi₂Se₃ by over half."], "caution": "Some of these results are doubtful; see the notes after them.", "values": {"sites": {"Ba": {"Vzz_1e21_V_per_m2": 0.88, "asymmetry": 0.0, "isotope": "137Ba", "quadrupole_coupling_size_MHz": 5.03, "highest_NQR_line_MHz": 2.51}, "Ca": {"Vzz_1e21_V_per_m2": 0.0}, "Ta": {"Vzz_1e21_V_per_m2": -57.4, "asymmetry": 0.0, "isotope": "181Ta", "quadrupole_coupling_size_MHz": 4403, "highest_NQR_line_MHz": 943}, "O1": {"Vzz_1e21_V_per_m2": 3.22, "asymmetry": 0.0, "Vzz_axis": "along ⟨100⟩ (towards a neighbouring Ta)", "isotope": "17O", "quadrupole_coupling_size_MHz": 2.0, "highest_NQR_line_MHz": 0.599}, "O2": {"Vzz_1e21_V_per_m2": -3.53, "asymmetry": 0.0, "Vzz_axis": "along ⟨100⟩ (towards a neighbouring Ta)", "isotope": "17O", "quadrupole_coupling_size_MHz": 2.18, "highest_NQR_line_MHz": 0.655}}}, "structure": {"cell": {"a": 8.318}, "sites": [["Ba", "8c", 0.25, 0.25, 0.25], ["Ca", "2a", 0, 0, 0], ["Ta", "6b", 0, 0.5, 0.5], ["O", "12d", 0.25, 0, 0.5], ["O", "12e", 0.2684, 0, 0]], "relaxed_in": "r²SCAN", "starting_structure": "a calculated one from the Alexandria database"}, "ground_state": {"method": "r²SCAN", "program": "dft", "energy_above_hull_meV_per_atom": 50, "magnetic_order": "none"}, "notes_on_the_results": {"notes": ["By Löwdin's projections, O1's p orbital along the axis of Vzz holds 1.61 electrons, and the two across it 1.69 each on average; O2's p orbital along the axis of Vzz holds 1.69 electrons, and the two across it 1.64 each on average. These counts move charge from anions to cations, so they compare only between sites with like neighbours, and to about 0.03 electron. In our tests an imbalance of under 0.2 electron followed the gradient poorly.", "At Ba and Ta, a coarser mesh of k-points may change the gradient by up to a quarter, or by 0.04 × 10²¹ V/m² where it is small.", "The remaining notes are on the crystal's structure and ground state.", "The ground state's Fermi level lies about 0.3 eV above a gap of about 3.7 eV, with 1 electron between them for every 20 atoms. A functional without exact exchange, or a high symmetry, can spread out a carrier that the real crystal traps."]}, "run_times": {"this_property": ["r²SCAN single point with electric field gradients (20 atoms, 9×9×9 k-mesh): 10 s on 16 vCPUs (Intel Xeon).", "r²SCAN single point with electric field gradients (20 atoms, 7×7×7 k-mesh): 23 s on 4 vCPUs (Intel Xeon).", "r²SCAN single point (20 atoms, 7×7×7 k-mesh): 35 s on 4 vCPUs (Intel Xeon).", "Together these used 6.5 vCPU-minutes."]}}